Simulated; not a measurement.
{"formula": "Ba2U3S8", "space_group": "C2/m", "property": "band gap", "method": {"name": "HSE06, without phonons or spin–orbit coupling", "program": "dft", "known_error": "We have no test on such magnets, and in our tests on four magnetic dioxides of actinides HSE06 missed the measured gap by 0.3 eV on average."}, "notes": ["The least direct gap is taken within one spin.", "HSE06 with spin–orbit coupling isn't set up here for magnets.", "Spin–orbit coupling, which is left out, splits a partly filled f shell, and may change this gap markedly.", "Coordinates of k are in the reciprocal axes of the conventional cell.", "The remaining notes are on the crystal's structure and ground state.", "A partly filled 5f shell has several states in r²SCAN, and a calculation can end in one that is up to 0.1 eV per atom above the lowest, with another gap and another ranking of the magnetic orders.", "The ground state's moments on uranium are the spins alone, without the orbital moments that spin–orbit coupling brings. The real moments on uranium, and their order, may be quite different, or they may vanish.", "r²SCAN puts the filled 5f levels of uranium too high and the empty ones too low, which can close a gap, and then makes its magnetic order unreliable.", "r²SCAN+rVV10 can give a metal moments that are too large, or that the real one lacks, and can choose the wrong order."], "caution": "The crystal's structure or ground state is in some doubt; see the notes after the results.", "values": {"band_gap_eV": 2.03, "gap_type": "indirect", "valence_top_at": "zone-boundary point k = (0, 0, 0.5)", "conduction_bottom_at": "Γ", "least_direct_gap_eV": 2.15, "least_direct_gap_at": "Γ", "band_gap_with_spin_orbit_eV": null}, "structure": {"cell": {"a": 14.746, "b": 8.241, "c": 6.979, "beta": 110.07}, "sites": [["Ba", "4i", 0.2755, 0, 0.8395], ["U", "2a", 0, 0, 0], ["U", "4h", 0, 0.2581, 0.5], ["S", "4i", 0.1013, 0, 0.41], ["S", "4i", 0.3877, 0, 0.5348], ["S", "8j", 0.1078, 0.2208, 0.8966]], "relaxed_in": "r²SCAN+rVV10", "starting_structure": "a calculated one from the Alexandria database"}, "ground_state": {"method": "r²SCAN+rVV10", "program": "dft", "energy_above_hull_meV_per_atom": 87, "band_gap_eV": 0.0, "band_gap_with_spin_orbit_eV": 0.0, "magnetic_order": "ferromagnetic", "kind_of_order_is_decided_in_this_method": false}, "notes_on_the_results": {"notes": ["Both edges belong to the majority spin.", "The structure was relaxed as a metal's, since r²SCAN+rVV10 leaves it no gap.", "The remaining notes are on the crystal's structure and ground state.", "The magnetic order is undecided, since the lowest states are too close to rank with confidence."]}, "run_times": {"this_property": ["HSE06 single point with band energies, 2 runs (13 atoms, 48 k-points, bands at 7 k-points, spin-polarised): 18 to 33 min each on 32 vCPUs (Intel Xeon).", "PBEsol+U single point, 2 runs (13 atoms, 9 k-points, spin-polarised): 8 to 72 s each on 4 vCPUs (AMD EPYC).", "PBEsol+U search for the lowest filling of the orbitals (13 atoms, 9 k-points, spin-polarised, light settings): 1.9 min on 4 vCPUs (AMD EPYC).", "Together these used 28 vCPU-hours."]}}